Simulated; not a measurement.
{"formula": "K5As3O10", "space_group": "P2_12_12_1", "property": "relaxed structure and formation energy", "method": {"name": "r²SCAN", "program": "dft", "known_error": "On oxides and halides in our tests, it missed measured formation enthalpies by 0.07 eV per atom and volumes by 1% on average. Its competing phases and elements may have used any of our builds. Put on one zero, their energies agreed within 0.13 meV per atom in nine of ten, but about one magnetic run in fifty ended in another state."}, "notes": ["A learned potential took the relaxation's first steps, and DFT finished it. No distortion of lower symmetry was looked for, except any that an order of spins or orbitals brings, so the crystal may be unstable against one.", "The hull is built from a list of measured and predicted phases of these elements, in the same method. Most of those were relaxed by a learned potential and then loosely by DFT, which in a few left the potential's cell as it was.", "A label such as K1 counts that element's sites, in the structure's order.", "The formation energy is relative to bcc K, black As (not its usual form) and O₂ molecules.", "Our list of phases has no other structure of this formula, so none was compared.", "The gap in r²SCAN is typically 20 to 30% too narrow, by our tests."], "values": {"formation_energy_eV_per_atom": -1.796, "energy_above_hull_meV_per_atom": 0, "cohesive_energy_eV_per_atom": 4.09, "band_gap_eV": 4.07, "gap_is_direct": true, "least_direct_gap_eV": 4.07, "density_g_per_cm3": 3.16, "volume_Å3_per_atom": 16.96, "magnetic_order": "none", "dimensions_of_bonding": 3, "is_polar": false, "nearest_neighbours_Å": {"As–O": 1.64, "K–O": 2.63}, "neighbours": {"K1": "7 O (6 at 2.63 to 2.82 and 1 at 3.32 Å)", "K2": "8 O (6 at 2.68 to 2.93 and 2 at 3.42 to 3.57 Å) and 2 K at 3.57 and 3.64 Å [1 more O at 3.96 Å]", "K3": "9 O at 2.67 to 3.39 Å [1 more O at 3.98 Å]", "K4": "8 O at 2.70 to 3.29 Å [2 more O at 3.72 to 3.77 Å]", "K5": "8 O at 2.64 to 3.32 Å [1 more O at 3.55 Å]", "As1, As2 and As3": "4 O at 1.64 to 1.83 Å [AsO₄ tetrahedron, uneven bonds, angles 100 to 122°]", "O1": "1 As at 1.65 Å and 4 K at 2.74 to 3.01 Å", "O2 and O5": "1 As at 1.64 to 1.66 Å and 4 K (2 at 2.63 to 2.69 and 2 at 3.12 to 3.32 Å)", "O3": "1 As at 1.68 Å and 5 K at 2.77 to 3.18 Å", "O4": "1 As at 1.68 Å and 5 K (4 at 2.77 to 2.94 and 1 at 3.57 Å)", "O6": "1 As at 1.66 Å and 3 K (1 at 2.67, 1 at 2.68 and 1 at 2.71 Å)", "O7": "2 As at 1.77 and 1.83 Å (129° apart) and 3 K (1 at 2.93, 1 at 3.05 and 1 at 3.32 Å)", "O8": "1 As at 1.66 Å and 4 K (3 at 2.70 to 2.88 and 1 at 3.42 Å)", "O9": "1 As at 1.66 Å and 5 K (3 at 2.74 to 2.78 and 2 at 3.19 to 3.39 Å)", "O10": "2 As at 1.74 and 1.82 Å (133° apart) and 3 K (1 at 2.77, 1 at 3.11 and 1 at 3.29 Å)"}, "shortest_distances_of_other_pairs_Å": {"K–As": 3.37}, "lowest_mixture_of_other_formulas": [{"formula": "K4As2O7", "space_group": "C2/c", "share_of_atoms": 0.722, "formation_energy_eV_per_atom": -1.829, "structure_is_by_analogy": true}, {"formula": "KAsO3", "space_group": "Pbcn", "share_of_atoms": 0.278, "formation_energy_eV_per_atom": -1.671, "structure_is_from": "the Materials Project"}], "energy_above_that_mixture_meV_per_atom": -11}, "structure": {"cell": {"a": 7.959, "b": 7.98, "c": 19.224}, "sites": [["K", "4a", 0.0098, 0.2411, 0.1274], ["K", "4a", 0.2014, 0.4956, 0.7806], ["K", "4a", 0.2215, 0.5245, 0.9852], ["K", "4a", 0.2468, 0.0135, 0.7561], ["K", "4a", 0.2494, -0.0001, 0.0013], ["As", "4a", 0.018, 0.7336, 0.1441], ["As", "4a", 0.0285, 0.7226, 0.6024], ["As", "4a", 0.0774, 0.3209, 0.6254], ["O", "4a", 0.0016, 0.2693, 0.7024], ["O", "4a", 0.0277, 0.784, 0.9466], ["O", "4a", 0.0319, 0.7165, 0.5153], ["O", "4a", 0.0383, 0.7097, 0.2304], ["O", "4a", 0.0442, 0.0617, 0.3967], ["O", "4a", 0.0758, 0.4123, 0.3777], ["O", "4a", 0.1397, 0.5334, 0.631], ["O", "4a", 0.1543, 0.8689, 0.6349], ["O", "4a", 0.166, 0.217, 0.8661], ["O", "4a", 0.2281, 0.7729, 0.1101]], "relaxed_in": "r²SCAN", "before_relaxation": {"source": "a calculated one from the Materials Project", "space_group": "P2_12_12_1", "cell": {"a": 7.959, "b": 7.987, "c": 19.217}, "sites": [["K", "4a", 0.01, 0.2396, 0.1273], ["K", "4a", 0.2028, 0.4976, 0.7802], ["K", "4a", 0.2209, 0.5238, 0.986], ["K", "4a", 0.2478, 0.0139, 0.7566], ["K", "4a", 0.2493, 0.0001, 0.0014], ["As", "4a", 0.0179, 0.7328, 0.144], ["As", "4a", 0.0279, 0.7242, 0.6026], ["As", "4a", 0.0763, 0.3213, 0.6256], ["O", "4a", 0.0004, 0.2697, 0.7032], ["O", "4a", 0.0291, 0.784, 0.9469], ["O", "4a", 0.0316, 0.7176, 0.515], ["O", "4a", 0.0376, 0.71, 0.2309], ["O", "4a", 0.0444, 0.0593, 0.3967], ["O", "4a", 0.0764, 0.412, 0.3785], ["O", "4a", 0.1384, 0.5344, 0.6314], ["O", "4a", 0.1551, 0.8707, 0.6352], ["O", "4a", 0.1679, 0.2196, 0.8659], ["O", "4a", 0.2282, 0.7719, 0.11]]}}, "notes_on_the_results": {"notes": ["Through their 4 O, As1 and As2 each share a corner with 1 As (As–O–As 129 to 133°). Through its 4 O, As3 shares corners with 2 As (As–O–As 129 to 133°). That count leaves out K.", "The relaxed crystal is itself among the listed phases, one from the Materials Project, and the Materials Project or the COD lists a sample in its space group.", "No moments survive from a start with parallel spins.", "The band gap is direct, at Γ."]}, "run_times": {"relaxation_and_ground_state": ["The learned potential PET-MAD, first guess at the structure, which DFT may not use (72 atoms): 20 s on 4 vCPUs (AMD EPYC).", "r²SCAN single point, 2 runs (72 atoms): 47 s (8 k-points, spin-polarised) and 77 s (32 k-points) on 16 vCPUs (Intel Xeon).", "r²SCAN relaxation (72 atoms, 8 k-points, 5 steps): 26 s on 16 vCPUs (Intel Xeon).", "r²SCAN single point with band energies, 2 runs (72 atoms, 8 k-points): 32 s (bands at 4 k-points) and 1.9 min (bands at 33 k-points) on 16 vCPUs (Intel Xeon).", "Together these used 80 vCPU-minutes."]}}